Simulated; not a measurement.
{"formula": "YBiOS2", "space_group": "P4/nmm", "property": "refractive index and optical absorption", "method": {"name": "r²SCAN with spin–orbit coupling, by independent particles, with the shift that would give HSE06's gap without the coupling, and without excitons, local fields or phonons", "program": "dft", "known_error": "In our tests it missed 15 measured gaps of compounds of Tl, Pb or Bi by 0.4 eV on average, mostly too low, and eight refractive indices were 4% too high."}, "notes": ["Each transition is smeared by 0.1 eV, which limits how well an onset is placed.", "Local fields would lower the index and the absorption most for light polarised perpendicular to its layers. In our tests on four layered semiconductors, that index less the one within the layers was 0.2 to 0.6 too high, so a large birefringence may be half the real one, and a small one many times too small or of the wrong sign.", "The remaining notes are on the crystal's structure and ground state.", "The ground state's two gaps alone don't show whether spin–orbit coupling has inverted the bands.", "Without spin–orbit coupling, the gap in r²SCAN+rVV10 of a compound of Pb, Bi or Po can be far wider than the real one, as it is in PbTe and Bi₂Te₃.", "With spin–orbit coupling a gap in r²SCAN+rVV10 is usually too narrow, unless the bands are inverted, so it needn't be nearer the real one than the gap without."], "caution": "Some of these results are doubtful; see the notes after them.", "values": {"refractive_index_at_long_wavelengths": 4.01, "electronic_permittivity": 16.8, "refractive_index_at_589_nm": 4.19, "refractive_index_at_589_nm_by_polarisation": {"across c": 4.72, "along c": 3.14}, "birefringence_at_long_wavelengths": 1.854, "birefringence_at_589_nm": 1.583, "abbe_number": null, "onset_of_direct_absorption_at_1_per_μm_eV": 0.52, "onset_above_band_gap_eV": 0.0, "onset_of_direct_absorption_at_10_per_μm_eV": 1.34, "direct_absorption_at_589_nm_per_μm": 47, "efficiency_of_an_ideal_solar_cell_0.5_μm_thick_by_direct_absorption_percent": 15.9}, "structure": {"origin_choice": 2, "cell": {"a": 3.903, "c": 13.933}, "sites": [["Y", "2c", 0.25, 0.25, 0.0796], ["Bi", "2c", 0.25, 0.25, 0.6363], ["O", "2a", 0.75, 0.25, 0], ["S", "2c", 0.25, 0.25, 0.3933], ["S", "2c", 0.25, 0.25, 0.8164]], "relaxed_in": "r²SCAN+rVV10", "starting_structure": "a calculated one from the Open Quantum Materials Database"}, "ground_state": {"method": "r²SCAN+rVV10", "program": "dft", "energy_above_hull_meV_per_atom": 56, "magnetic_order": "none"}, "notes_on_the_results": {"notes": ["Every transition is moved up by 0.17 eV, which without the coupling would make the least direct gap 1.10 eV, as in HSE06. The coupling narrows r²SCAN's least direct gap by 0.58 eV, to 0.35 eV, which the shift makes 0.52 eV. It narrows r²SCAN's band gap by 0.58 eV, and the same change turns the 1.10 eV in HSE06 into 0.52 eV.", "The absorption at 589 nm is rough: near that height above the edge, a sum on this k-mesh without the coupling is up to 30% off the converged absorption. The absorption that is given below without the coupling is the converged one.", "Some polarisation reaches 1 per μm at 0.52 eV, and at 1.67 eV all of them do, a spread of 1.15 eV. By axis, it is first reached at 0.52 eV across c and 1.67 eV along c.", "Up to 8 eV, the mean ε₂, smoothed, has peaks of 9.1 at 0.7 eV, 19 at 2.1 eV and 7.9 at 4.9 eV.", "Light of 589 nm lies above the direct gap, so the index there is the real part of a complex one, which we haven't tested and which can change fast with the wavelength. The mean index doesn't rise from 656 nm to 486, where it is 4.17 and 2.74, so it has no Abbe number.", "The mean indices, the absorption, its onsets and the efficiency are from n and k averaged over the three principal polarisations, whose permittivities are the eigenvalues of the complex tensor. The electronic permittivity is the mean of those eigenvalues in the static limit, and so needn't be the mean index squared. At 589 nm the three polarisations have indices of 3.14, 4.72 and 4.72, and coefficients 4πk/λ of 5.4, 68 and 68 per μm. Where the polarisations differ much, a real film or powder can be far from their mean, depending on its grains' size and orientation.", "Sunlight (AM1.5G) offers 66.1 mA/cm² above the band gap of 0.52 eV, of which a film 500 nm thick on a mirror, with no reflection at its front, absorbs 66.0. With only the radiative loss of a perfect absorber with that gap, a film's efficiency would be 15.9%.", "Without the coupling, by the same functional and shift, absorption would reach 1 per μm at 1.10 eV, which is at its band gap of 1.10 eV; the spread between polarisations would be 1.14 eV; at 589 nm the absorption would be 29 per μm and the index 3.82; a film's efficiency would be 32.7%."]}, "run_times": {"this_property": ["r²SCAN single point, 2 runs (10 atoms): 9 s (50 k-points) and 14 s (196 k-points) on 4 vCPUs (AMD EPYC).", "r²SCAN single point with band energies, 5 runs (10 atoms, 50 k-points): from 6 s (bands at 4 k-points) to 13 s (bands at 28 k-points) on 4 vCPUs (AMD EPYC), summing to 49 s.", "HSE06 single point with band energies (10 atoms, 98 k-points, bands at 3 k-points): 48 s on 16 vCPUs (Intel Xeon).", "r²SCAN+SOC single point with band energies (10 atoms, 50 k-points, with a search for the band edges over many further k-points): 10 s on 16 vCPUs (AMD EPYC).", "r²SCAN+SOC ground state and band symmetries (10 atoms, 72 k-points): 26 s on 16 vCPUs (AMD EPYC).", "r²SCAN+SOC single point with independent-particle optics (10 atoms, 144 k-points, 9,216-point k-mesh for the optics, 102 empty bands): 20 min on 32 vCPUs (AMD EPYC).", "r²SCAN single point with independent-particle optics (10 atoms, 144 k-points, 9,216-point k-mesh for the optics, 51 empty bands): 2.5 min on 16 vCPUs (AMD EPYC).", "r²SCAN single point with independent-particle optics (10 atoms, 72 k-points, 51 empty bands): 99 s on 4 vCPUs (AMD EPYC).", "Together these used 12 vCPU-hours."]}}